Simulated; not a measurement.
{"formula": "Y3TcO7", "space_group": "C222_1", "property": "magnetic ground state among collinear orders", "method": {"name": "r²SCAN", "program": "dft", "known_error": "On insulators without a U in our tests, it told rightly whether a magnet has a net moment or is an antiferromagnet in 124 of 135, missed measured ordered moments by 0.4 μB on average, and gave an order to 9 of 22 that really have none. Its competing phases and elements may have used any of our builds. Put on one zero, their energies agreed within 0.13 meV per atom in nine of ten, but about one magnetic run in fifty ended in another state."}, "notes": ["The moments are spins alone, and a site's is that within a sphere whose radius is about 0.4 of its atom's shortest bond. That holds only a third to three quarters of a 4d or 5d ion's spin.", "A label such as O4 counts that element's sites, in the structure's order."], "caution": "Some of these results are doubtful; see the notes after them.", "structure": {"cell": {"a": 7.49, "b": 10.434, "c": 7.386}, "sites": [["Y", "4a", 0.0427, 0, 0], ["Y", "8c", 0.2312, 0.269, 0.7583], ["Tc", "4a", 0.503, 0, 0], ["O", "4b", 0, 0.1297, 0.25], ["O", "4b", 0, 0.5714, 0.25], ["O", "4b", 0, 0.8624, 0.25], ["O", "8c", 0.1706, 0.3704, 0.0412], ["O", "8c", 0.2034, 0.3776, 0.4766]], "relaxed_in": "r²SCAN", "starting_structure": "a calculated one from the Alexandria database"}, "values": {"magnetic_order": "antiferromagnetic", "kind_of_order_is_decided_in_this_method": true, "net_moment_μB_per_formula_unit": 0.0, "site_moments_μB": {"Tc": [1.02, -1.02], "O4": [0.04, -0.04]}, "list_of_orders": [{"order": "the ground state's order (spins opposed in all of the Tc–Tc pairs at 3.69 Å, none at 6.42 Å, 2/3 at 7.39 Å and all at 7.43 Å)", "energy_meV_per_magnetic_atom": -24}, {"order": "spins opposed in all of the Tc–Tc pairs at 3.69 Å, half at 6.42 Å, 1/3 at 7.39 Å and half at 7.43 Å", "energy_meV_per_magnetic_atom": -23}, {"order": "spins opposed in all of the Tc–Tc pairs at 3.69 Å, all at 6.42 Å, none at 7.39 Å and none at 7.43 Å", "energy_meV_per_magnetic_atom": -21}, {"order": "spins opposed in half of the Tc–Tc pairs at 3.69 Å, none at 6.42 Å, 2/3 at 7.39 Å and half at 7.43 Å", "energy_meV_per_magnetic_atom": -13.7}, {"order": "parallel spins", "energy_meV_per_magnetic_atom": 0}]}, "ground_state": {"method": "r²SCAN", "program": "dft", "energy_above_hull_meV_per_atom": 12}, "notes_on_the_results": {"notes": ["By their coarse meshes of k-points, the list's energies can be several meV off.", "Spins are opposed in all of the Tc–Tc pairs at 3.69 Å. The spins form alternating (001) layers, 3.7 Å apart.", "This is the lowest state found from 11 collinear starts. The list's distances and energies, per Tc, are from rougher runs with fewer k-points, on the structure relaxed from parallel spins. With the two compared states relaxed and with the full k-points, this state lies 27 meV per Tc below parallel spins. The list leaves out further states, from −12.6 up. In the list, the state at 0 is a metal.", "Without a U, the gap in r²SCAN of a compound with moments on an open d shell can be several times too narrow."]}}